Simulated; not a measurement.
{"what": "The least recoil energy that knocks GeHSiCl₃ off a surface, as in sputtering and in the ion step of plasma atomic layer etching", "surface": "Si₀.₅Ge₀.₅(100)-(2×1), with one H on each dimer atom, then modified (added HCl: 4 in the cell, or 3.3 per nm²)", "kick": "It's given to the group GeHSiCl₃, led by its Ge, along the outward normal. All its atoms get the same velocity, whereas a real collision usually hits one. Of a recoil of the Ge alone, only 35% would be the motion of the group as a whole, so its threshold could be quite different.", "series": "Other records change the material, its ending, the modifier, its coverage, the kicked atoms or the angle.", "method": "Born–Oppenheimer molecular dynamics in plane-wave PAW DFT, with r²SCAN in VASP, a cutoff of 400 eV and no dipole correction. It has a shifted 2×2 mesh, Gaussian smearing of 0.08 eV, whose free energy it follows, and the PAW files Cl, Ge, H and Si.", "search": "The kicked atoms are given one common velocity, and the rest start still, at 0 K. Velocity Verlet moves them on VASP's forces, with no thermostat and a time step that keeps each move under about 0.1 Å. As bonds stretch, the electrons are solved again from spin-polarised starts, and a lower state is taken. A trial near the threshold then goes back to about where that state became the lower. The energy that it still gains is added to the outward motion of the kicked atoms and their ligands. A trial ends once the leading atom has turned back, or has come clear, with whatever it carries, by 2.5 Å more than the covalent radii's sum and at least 4 Å, or by 0.8 Å less once it's over the whole slab and pulled by under 0.2 eV/Å. One that does neither in 1.6 ps or 700 steps, or that nears the slab's next image, counts as not leaving. One that is clear counts as leaving if it has energy to spare. That is its kinetic energy along the normal, less the binding that remains and the numerical drift of the total energy, of which a hot molecule, or one with atoms that weren't kicked, is charged only its rise's share. The binding comes from the slab and the fragment calculated apart, each neutral and as it stands. Kicks are tried until one that takes it off and one that doesn't lie within 6%. That assumes that a stronger kick never does less, which can fail where the atom runs into others or can take them with it. Where that seemed likely, a weaker kick was tried too.", "limits": "This is one site and one direction, and counts only the first flight. What leaves is taken to be neutral, and the electrons stay in their lowest state that was found. Their total spin is free to change, which a real flight may be too quick for, and would then cost more. There are no vibrations, which would spread the threshold, and no spin–orbit coupling, which would lower it for a heavy open-shell atom. It isn't the ion energy at which sputtering begins, since an ion passes on only part of its energy, and that has to be turned outwards.", "check_against_measurements": "Three thresholds in r²SCAN were checked against electron-beam damage. A threshold's largest part is the energy to free an atom, which was checked by 24 elements' cohesive energies, without zero-point or spin–orbit terms. In r²SCAN those are a mean of 0.36 eV (6%) off, and the differences between elements 0.51 eV (25%), of which 94% have the right sign. The three thresholds meet the marks that were set beforehand, and those differences miss theirs, of 20%. Neither check has a surface of this sort, so it's unchecked.", "slab": "Cl₄Ge₂₈H₂₈Si₂₈, over 122 Å². The slab was cut from the bulk crystal, with 7 atomic layers and an H-capped back. The lowest 2 layers and their H are held. Of the surface before its modification: The alloy is one random arrangement, with each layer half Ge and every dimer Si–Ge, whereas Ge gathers at a real face. The modified layer is the lowest, in r²SCAN+rVV10 in our DFT code, of those that learned potentials proposed after 6,231 trial structures. A plasma leaves a layer that is less ordered, and often thicker. Its lattice is r²SCAN+rVV10's, from our DFT code. Its free atoms were relaxed in r²SCAN in VASP, to a largest force of 0.04 eV/Å.", "threshold_in_r²SCAN": {"eV": 9.81, "between_eV": [9.649, 9.963], "found": "as the middle of those two kicks, to within 1.6%", "the_Ge_leaves_just_above_it_as": "GeHCl₃Si, so stretched that it may come apart", "ratio_to_the_frozen_removal_energy": 2.26}, "doubts": ["Some of these results are doubtful; see the notes after them."], "the_kicked_atoms": {"about": "In r²SCAN, before the kick. Bonds are judged by distance, up to 1.25 times the covalent radii's sum, but none is counted between a compound's cations, and only one for an H on a non-metal. Bader's charges scatter by about 0.1 e between like atoms, and divide a bond between the host's own atoms unreliably.", "kicked_mass_Da": 208.1, "depth_of_the_Ge_under_the_highest_atom_Å": 3.46, "bonds_to_the_rest_Å": {"Ge–Ge": [2.44], "Ge–Si": [2.4]}, "bonds_within_the_group_Å": {"Ge–Si": [2.38], "Ge–H": [1.55], "Si–Cl": [2.04, 2.05, 2.05]}, "Bader_charges_e": {"the_kicked_Ge": 0.15, "the_whole_group": -0.18, "mean_of_the_atoms_that_hold_it": {"Ge": -0.12, "Si": 0.11}}, "the_slab's_gap_on_these_k_points_eV": 1.85}, "frozen_removal_energy": {"about": "The energy to take the kicked atoms far away with every atom frozen, theirs and the slab's, as single points on the r²SCAN structure. The slab and the free atoms are each neutral, and each the lowest that a few starting spins led to. The other methods start from r²SCAN's electronic states, and only rVV10 has long-range dispersion. Nothing relaxes, so it's more than a desorption energy.", "eV": {"r²SCAN": 4.34, "r²SCAN+rVV10": 4.8, "PBEsol": 4.33, "RPBE": 3.16, "HSE06": 4.18}, "the_methods": "agree that it costs energy", "spread_eV": 1.64, "spread_%_of_r²SCAN's": 37.7, "moments_in_r²SCAN_μB": {"free GeHSiCl₃": 0, "the slab that is left": 0.0}}, "trials_in_r²SCAN": [{"kick_eV": 6.376, "outcome": "the Ge turned back", "kicked_atoms_that_tore_off_the_Ge": ["SiCl₃"], "others_that_flew_clear_and_were_taken_out": ["SiCl₃, with 1.03 eV along the normal"], "after_fs": 166, "steps_calculated": 76, "drift_of_the_total_energy_%_of_the_kick": -0.2}, {"kick_eV": 7.97, "outcome": "the Ge turned back", "kicked_atoms_that_tore_off_the_Ge": ["SiCl₃"], "others_that_flew_clear_and_were_taken_out": ["SiCl₃, with 1.99 eV along the normal"], "after_fs": 157, "steps_calculated": 84, "drift_of_the_total_energy_%_of_the_kick": 0.1}, {"kick_eV": 8.766, "outcome": "the Ge turned back", "kicked_atoms_that_tore_off_the_Ge": ["SiCl₃"], "others_that_flew_clear_and_were_taken_out": ["SiCl₃, with 2.38 eV along the normal"], "after_fs": 157, "steps_calculated": 84, "highest_rise_of_the_group's_centre_Å": 2.85, "gained_by_changes_of_spin_state_eV": 0.04, "drift_of_the_total_energy_%_of_the_kick": 0.1}, {"kick_eV": 9.345, "outcome": "the Ge turned back", "kicked_atoms_that_tore_off_the_Ge": ["SiCl₃"], "others_that_flew_clear_and_were_taken_out": ["SiCl₃, with 2.57 eV along the normal"], "after_fs": 168, "steps_calculated": 91, "highest_rise_of_the_group's_centre_Å": 3.03, "gained_by_changes_of_spin_state_eV": 0.03, "drift_of_the_total_energy_%_of_the_kick": 0.1}, {"kick_eV": 9.649, "outcome": "the Ge turned back", "kicked_atoms_that_tore_off_the_Ge": ["SiCl₃"], "others_that_flew_clear_and_were_taken_out": ["SiCl₃, with 2.56 eV along the normal"], "after_fs": 190, "steps_calculated": 99, "highest_rise_of_the_group's_centre_Å": 3.18, "gained_by_changes_of_spin_state_eV": 0.04, "drift_of_the_total_energy_%_of_the_kick": 0.0}, {"kick_eV": 9.963, "outcome": "GeHCl₃Si leaves, and is so stretched that it may come apart", "after_fs": 216, "steps_calculated": 109, "highest_rise_of_the_group's_centre_Å": 3.91, "kinetic_energy_along_the_normal_eV": 2.39, "binding_that_remains_eV": 0.14, "spare_eV": 2.27, "gained_by_changes_of_spin_state_eV": 0.04, "drift_of_the_total_energy_%_of_the_kick": -0.2}], "the_slowest_flight_that_left": {"about": "In r²SCAN, after the kick of 9.963 eV. The rise, the kinetic energy and the pull are along the normal, for the centre of mass of the kicked atoms with any ligands that hung on them, less any that have broken away. Their moment is that within the PAW spheres, which hold only part of it. Rows are left out where a bonded atom had swung too far from the leading one to be counted.", "columns": ["fs", "rise_Å", "kinetic_energy_eV", "the_cell's_potential_energy_eV", "pull_back_eV_per_Å", "moment_μB"], "rows": [[18.39, 0.55, 9.16, 0.72, 2.56, 0.0], [35.99, 1.04, 7.72, 1.82, 3.13, 0.0], [55.79, 1.54, 6.15, 3.04, 3.07, 0.0]], "hardest_pull_eV_per_Å": 3.14, "at_a_rise_of_Å": 1.16, "as_GeHCl₃Si_comes_clear": {"angle_from_the_normal_deg": 4, "kinetic_energy_of_its_sideways_motion_eV": 0.01, "kinetic_energy_of_its_rotation_and_vibration_eV": 0.16, "kinetic_energy_of_the_slab_eV": 0.69, "largest_move_of_an_atom_of_the_slab_Å": 0.56}}, "tests_of_the_method": {"The frozen removal energy in r²SCAN on a Γ-centred 3×3 mesh": {"eV": 4.33, "difference_eV": 0.0, "difference_%": -0.1}, "The frozen removal energy in r²SCAN with harder or semicore PAW files at 600 eV": {"eV": 4.34, "difference_eV": 0.0, "difference_%": -0.1}}, "structure": {"about": "In Å, with atoms counted from 0.", "cell": [[11.067, 0.0, 0.0], [0.0, 11.067, 0.0], [0.0, 0.0, 26.7]], "symbols": ["Si", "Si", "Ge", "Si", "Ge", "Si", "Ge", "Ge", "Ge", "Si", "Ge", "Si", "Si", "Si", "Ge", "Ge", "H", "H", "H", "H", "H", "H", "H", "H", "H", "H", "H", "H", "H", "H", "H", "H", "Si", "Ge", "Ge", "Si", "Ge", "Si", "Si", "Ge", "Si", "Ge", "Si", "Ge", "Si", "Ge", "Ge", "Si", "Ge", "Si", "Si", "Ge", "Si", "Ge", "Ge", "Si", "Ge", "Si", "Ge", "Ge", "Ge", "Si", "Si", "Ge", "Ge", "Ge", "H", "H", "H", "H", "Cl", "Cl", "H", "H", "Cl", "Si", "Si", "Si", "Ge", "Si", "Si", "H", "H", "H", "H", "H", "H", "Cl"], "positions": [[8.3, 5.533, 2.959], [0.0, 8.3, 2.959], [8.3, 0.0, 2.959], [0.0, 2.767, 2.959], [2.767, 5.533, 2.959], [5.533, 8.3, 2.959], [2.767, 0.0, 2.959], [5.533, 2.767, 2.959], [9.683, 4.15, 4.343], [1.383, 6.917, 4.343], [9.683, 9.683, 4.343], [1.383, 1.383, 4.343], [4.15, 4.15, 4.343], [6.917, 6.917, 4.343], [4.15, 9.683, 4.343], [6.917, 1.383, 4.343], [7.483, 4.721, 2.046], [9.133, 6.326, 2.044], [0.831, 9.102, 2.049], [10.237, 7.505, 2.044], [7.467, 10.225, 2.018], [9.121, 0.841, 2.006], [10.257, 1.954, 2.036], [0.807, 3.582, 2.037], [3.584, 6.371, 2.0], [1.93, 4.685, 2.029], [6.342, 9.119, 2.042], [4.724, 7.488, 2.036], [1.928, 10.234, 2.017], [3.598, 0.842, 2.015], [6.372, 3.599, 2.017], [4.704, 1.916, 2.021], [0.039, 5.514, 5.704], [2.724, 8.301, 5.743], [11.088, 0.024, 5.752], [2.747, 2.798, 5.676], [5.559, 5.508, 5.72], [8.253, 8.288, 5.686], [5.541, 11.066, 5.718], [8.316, 2.767, 5.794], [1.373, 4.119, 7.088], [4.155, 6.909, 7.132], [1.382, 9.7, 7.132], [4.148, 1.41, 7.054], [6.941, 4.175, 7.149], [9.628, 6.868, 7.023], [6.899, 9.671, 7.131], [9.732, 1.403, 7.151], [2.724, 5.514, 8.526], [5.492, 8.291, 8.535], [2.782, 11.082, 8.421], [5.554, 2.803, 8.514], [8.266, 5.556, 8.503], [10.983, 8.292, 8.422], [8.375, 11.074, 8.527], [0.049, 2.742, 8.495], [4.158, 4.175, 9.97], [4.04, 9.664, 9.806], [7.004, 1.448, 9.917], [9.718, 4.184, 9.84], [1.315, 6.982, 9.898], [1.405, 1.3, 9.838], [2.503, 2.919, 13.484], [8.516, 2.698, 11.303], [2.229, 8.855, 11.132], [3.025, 2.41, 11.217], [4.881, 10.447, 10.738], [4.131, 1.345, 11.417], [6.175, 0.584, 10.874], [12.298, 4.352, 11.52], [3.642, 1.703, 14.672], [2.983, 4.853, 13.951], [9.526, 1.694, 11.89], [2.629, 8.498, 12.576], [0.55, 2.61, 13.993], [6.893, 6.93, 9.85], [9.735, 9.666, 9.902], [5.45, 5.726, 11.249], [8.109, 8.494, 11.198], [11.263, 5.364, 11.187], [0.482, 10.581, 11.082], [8.67, 7.857, 12.47], [7.076, 9.551, 11.639], [4.512, 6.723, 11.833], [6.165, 5.053, 12.362], [7.833, 3.433, 12.464], [0.152, 10.955, 12.483], [10.525, 5.986, 13.005]], "held_atoms": [0, 1, 2, 3, 4, 5, 6, 7, 8, 9, 10, 11, 12, 13, 14, 15, 16, 17, 18, 19, 20, 21, 22, 23, 24, 25, 26, 27, 28, 29, 30, 31], "kicked_atoms": [65, 62, 70, 71, 74, 67], "direction_of_the_kick": [0, 0, 1], "moves_of_over_0.2_Å_by_the_end_of_the_trial_at_9.963_eV": {"Ge 41": [-0.03, -0.04, 0.19], "Ge 48": [0.09, -0.1, 0.3], "Ge 51": [-0.06, 0.01, 0.28], "Ge 56": [-0.11, -0.23, 0.5], "Si 61": [-0.09, -0.08, -0.21], "Si 62": [0.0, -0.11, 4.96], "Ge 65": [-0.2, 0.64, 3.24], "H 67": [-0.38, 0.41, 2.96], "Cl 70": [0.05, -0.19, 4.84], "Cl 71": [0.01, -0.13, 5.07], "H 72": [0.01, 0.1, 0.19], "H 73": [0.01, -0.01, 0.2], "Cl 74": [0.05, -0.13, 5.15], "Si 77": [-0.04, -0.03, 0.21], "Si 79": [0.02, -0.01, 0.2], "H 82": [0.09, -0.05, 0.24], "H 83": [-0.03, -0.02, 0.21], "H 84": [0.04, 0.1, 0.23], "Cl 87": [0.04, -0.07, 0.24]}}, "notes_on_the_results": {"doubts": ["A kick of 6.376 eV already tears SiCl₃ off the Ge, which stays. So the kick that the Ge needs doesn't show how strongly it's held."]}, "run_times": ["r²SCAN relaxation in VASP (88 atoms): 449 s on 32 vCPUs (Intel Xeon).", "single point in VASP (r²SCAN), 7 runs (82 to 88 atoms): 150 to 907 s each on 32 vCPUs (AMD EPYC, Intel Xeon).", "single points of a free atom or molecule in VASP, in several spin states (r²SCAN), 3 runs (6 atoms): 76 to 211 s each on 16 vCPUs (AMD EPYC, Intel Xeon).", "a leg of a r²SCAN trajectory in VASP, 12 runs (88 atoms): 981 to 4,843 s each on 32 vCPUs (AMD EPYC, Intel Xeon).", "single points in VASP (r²SCAN, r²SCAN+rVV10, PBEsol, RPBE), 2 runs (82 to 88 atoms): 545 to 621 s each on 32 vCPUs (AMD EPYC, Intel Xeon).", "single points of a free atom or molecule in VASP, in several spin states (r²SCAN, r²SCAN+rVV10, PBEsol, RPBE) (6 atoms): 124 s on 16 vCPUs (AMD EPYC).", "r²SCAN single point in VASP, with Bader's charges by critic2 (88 atoms): 169 s on 32 vCPUs (AMD EPYC).", "single points in VASP (r²SCAN, HSE06), 2 runs (82 to 88 atoms): 1,438 to 2,625 s each on 32 vCPUs (AMD EPYC).", "single points of a free atom or molecule in VASP, in several spin states (r²SCAN, HSE06) (6 atoms): 132 s on 16 vCPUs (Intel Xeon)."]}